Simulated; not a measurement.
{"formula": "MgIn4Sn4", "space_group": "I4/mmm", "property": "relaxed structure and formation energy", "method": {"name": "r²SCAN", "program": "dft", "known_error": "On alloys and other crystals with few anions or none in our tests, it missed measured formation enthalpies by 0.05 eV per atom and volumes by 1.5% on average. Its competing phases and elements may have used any of our builds. Put on one zero, their energies agreed within 0.13 meV per atom in nine of ten, but about one magnetic run in fifty ended in another state."}, "notes": ["A learned potential took the relaxation's first steps, and DFT finished it. No distortion of lower symmetry was looked for, except any that an order of spins or orbitals brings, so the crystal may be unstable against one.", "The values with spin–orbit coupling rest on a further run, with no atom moved. All the others leave it out.", "The hull is built from a list of measured and predicted phases of these elements, in the same method. Most of those were relaxed by a learned potential and then loosely by DFT, which in a few left the potential's cell as it was.", "The states at the Fermi level are averaged over about 0.1 eV.", "The formation energy is relative to hcp Mg, tetragonal In and grey Sn.", "Our list of phases has no other structure of this formula, so none was compared.", "r²SCAN puts grey tin, the reference for Sn, about 0.1 eV per atom too far below white tin, the metal (against the real difference in Mehl et al., arXiv:2010.07168). So a metal's formation energy can be about 0.1 eV too high for each Sn atom, as our fit to measured intermetallics also finds, with a wide scatter. That changes its energy above the hull only where elemental Sn is a competing phase."], "caution": "Some of these results are doubtful; see the notes after them.", "values": {"formation_energy_eV_per_atom": 0.074, "energy_above_hull_meV_per_atom": 118, "cohesive_energy_eV_per_atom": 2.63, "band_gap_eV": 0.0, "states_at_fermi_level_per_eV_per_atom": 0.45, "unenhanced_sommerfeld_coefficient_mJ_per_K2_per_mol_of_atoms": 1.06, "density_g_per_cm3": 6.76, "volume_Å3_per_atom": 26.16, "magnetic_order": "none", "formation_energy_with_spin_orbit_eV_per_atom": 0.076, "band_gap_with_spin_orbit_eV": 0.0, "states_at_fermi_level_with_spin_orbit_per_eV_per_atom": 0.45, "dimensions_of_bonding": 3, "is_polar": false, "nearest_neighbours_Å": {"Mg–Sn": 3.2, "In–Sn": 3.27}, "neighbours": {"Mg": "8 Sn at 3.20 Å and 4 In at 3.41 Å [cuboctahedron]", "In": "6 Sn (4 at 3.27 and 2 at 3.53 Å), 5 In (4 at 3.32 and 1 at 3.52 Å) and 1 Mg at 3.41 Å", "Sn": "2 Mg at 3.20 Å, 6 In (4 at 3.27 and 2 at 3.53 Å) and 4 Sn (2 at 3.29 and 2 at 3.45 Å) [cuboctahedron]"}, "lowest_mixture_of_other_formulas": [{"formula": "In", "share_of_atoms": 0.444}, {"formula": "Sn", "share_of_atoms": 0.389}, {"formula": "Mg2Sn", "space_group": "Fm-3m", "share_of_atoms": 0.167, "formation_energy_eV_per_atom": -0.26, "structure_is_from": "the Materials Project"}], "energy_above_that_mixture_meV_per_atom": 118}, "structure": {"cell": {"a": 10.344, "c": 4.401}, "sites": [["Mg", "2a", 0, 0, 0], ["In", "8i", 0.3296, 0, 0], ["Sn", "8h", 0.341, 0.341, 0]], "relaxed_in": "r²SCAN", "before_relaxation": {"source": "a calculated one from the Alexandria database", "space_group": "I4/mmm", "cell": {"a": 10.115, "c": 4.726}, "sites": [["Mg", "2a", 0, 0, 0], ["In", "8i", 0.3283, 0, 0], ["Sn", "8h", 0.3384, 0.3384, 0]]}}, "notes_on_the_results": {"notes": ["In a separate calculation of its elastic constants at 0 K, a strain lowered the structure's energy, so it came out mechanically unstable. These values are for it undistorted.", "No lower state came from starting with parallel or opposed spins."]}, "run_times": {"relaxation_and_ground_state": ["The learned potential PET-MAD, first guess at the structure, which DFT may not use (9 atoms): 18 s on 4 vCPUs (AMD EPYC).", "r²SCAN single point, 7 runs (9 atoms): from 8 s (160 k-points, light settings) to 21 s (160 k-points, spin-polarised, light settings) on 4 vCPUs (AMD EPYC), summing to 91 s.", "r²SCAN single point, 3 runs (18 atoms, spin-polarised, light settings): from 10 s (80 k-points) to 17 s (96 k-points) on 16 vCPUs (AMD EPYC), summing to 37 s.", "r²SCAN relaxation (9 atoms, 160 k-points, 11 steps): 28 s on 4 vCPUs (AMD EPYC).", "r²SCAN relaxation (9 atoms, 375 k-points, 10 steps): 18 s on 16 vCPUs (AMD EPYC).", "r²SCAN single point with band energies (9 atoms, 180 k-points, bands at 129 k-points): 9 s on 16 vCPUs (AMD EPYC).", "r²SCAN single point with density of states (9 atoms, 81 k-points, 648-point k-mesh for the density of states): 15 s on 4 vCPUs (AMD EPYC).", "r²SCAN+SOC single point with density of states (9 atoms, 81 k-points, 648-point k-mesh for the density of states): 13 s on 16 vCPUs (AMD EPYC).", "Together these used 31 vCPU-minutes."]}}